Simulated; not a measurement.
{"material": "amorphous SiO₂/largely crystalline HfO₂ with an oxide layer of 75% Al and 25% Ga", "family": "dipole layers between amorphous silica and largely crystalline hafnia", "design": {"dopant": "Ga", "codopant": "Al", "share": 75}, "added_cations_1e14_per_cm2": {"Al": 5.44, "Ga": 1.81}, "method": "Learned potentials made this structure. NEP89 quenched the two films, and PET-MAD relaxed them, and then, with every mass set to 25 u, melted the middle of the stack at 5000 K, held it at 3200 K for 4.5 ps, cooled it to 1400 K in 9 ps and then to 100 K, and relaxed it. r²SCAN at 500 eV (PAW, Γ point, dipole correction) then relaxed it for up to 12 steps, towards 0.12 eV/Å. Atoms tagged 0 stayed where the potentials put them, and those tagged 2 moved as one body. The undoped stacks' and crystalline oxides' values were calculated beforehand in the DFT code, with the same PAW files. A threshold shift is the vacuum step of a blank, which is the same stack with a layer of HfO₂, less this stack's.", "check_against_measurements": "This method missed its check: for six elements, differences between mean shifts were 0.32 V off, where 0.25 was allowed and predicting no change gives 0.44. That supports a large change's direction, and not its size. The other quantities are unchecked. Measured with Al alone, in other stacks: +40 mV for each 10¹⁴/cm² (Suarez-Segovia et al., IEEE Electron Device Letters), and +0.12 V for 0.56 nm of its oxide (Zheng et al., IEEE Transactions on Electron Devices, 2022). No measured shift was compared for Ga.", "limits": "There is no silicon channel, gate metal or fixed charge, and the layer was put at the interface by hand. The potentials have no explicit long-range electrostatics. PET-MAD's energies favour large dipoles more than r²SCAN's do, so it probably exaggerates differences between layers. The slab's free faces can set its gap. The melt's height is fixed by an assumed volume for each oxide, which the added thickness mostly repeats.", "note": "This is one small glass. Its step scatters from glass to glass by 0.6 to 1.2 V, depending on the layer, so only the mean of many is a prediction. A state's shares are as the DFT code divides it among the atoms, and another division would give other shares.", "zero_of_the_shifts": "The blank only adds HfO₂ to HfO₂, which should shift nothing, yet its vacuum step lies 0.26 ± 0.05 V from that of the stack with no layer, for an unknown cause. So the zero of these shifts is unsure by about that much, and those from the blank were mostly more negative than the measured ones.", "threshold_shift_of_all_cells_V": {"mean": 0.193, "standard_error": 0.076, "cells": 128, "mean_from_the_stack_with_no_layer": 0.458}, "r2SCAN": {"vacuum_step_hafnia_less_silica_eV": -1.26, "slab_gap_eV": 4.498, "highest_filled_state_shares": {"Si": 0.0, "O": 0.95, "Hf": 0.05, "Al": 0.0, "Ga": 0.0}, "lowest_empty_state_shares": {"Si": 0.0, "O": 0.42, "Hf": 0.55, "Al": 0.02, "Ga": 0.01}, "threshold_shift_V": -0.761, "largest_force_left_eV_per_angstrom": 0.597, "dopants": {"Al": {"effective_coordination_number": 4.34, "oxygen_bond_angstrom": 1.808, "share_of_its_oxygens_on_Si": 0.06, "share_of_its_oxygens_on_Hf": 0.78}, "Ga": {"effective_coordination_number": 3.98, "oxygen_bond_angstrom": 1.855, "share_of_its_oxygens_on_Si": 0.0, "share_of_its_oxygens_on_Hf": 0.78}}, "Si_O_Si_bridges": 46, "oxygens_on_one_Si": 4, "O_O_bonds": 0}, "structure_from_the_learned_potentials": {"cell_angstrom": [10.5, 10.5, 28.0], "elements": "Si O O Si O O Si O O O O O O O O O O O Si Si O Si O O O O Si Si O O Si O O Si Si O Si O Si Si O O O O Si Si O O O O O O O Si Si O O O Si Si Si O O Si O O O Si O O O Si O Hf Hf O Hf O O O Hf O O Hf O O O O O O Hf Hf Hf O O O O Hf O Hf Hf O O Hf Hf O O Hf O Hf Hf O Hf O Hf O Hf O O O O O Hf O O Hf O O O Hf O O O O O O O O O O O Hf O Hf O O Al O O Ga O O Al O Al Al Al Al O O O O O Ga", "tags": "11011001011100100110111101100100010001010000011110010010001101101000101011122212211221222112121122221112122112222112111122112212112121122122111211111111111111111111", "positions_angstrom": [[4.345, 9.913, 11.168], [3.678, 6.776, 9.449], [6.627, 9.704, 5.153], [10.056, 0.901, 10.938], [7.902, 6.427, 11.986], [6.718, 4.893, 7.347], [4.509, 2.993, 8.06], [5.891, 2.91, 8.899], [7.6, 8.615, 7.444], [0.706, 1.09, 12.097], [5.347, 5.933, 11.367], [7.349, 9.659, 9.904], [5.556, 5.339, 5.009], [1.045, 4.351, 5.67], [4.151, 9.773, 9.581], [8.348, 3.036, 8.01], [1.243, 9.675, 5.284], [7.407, 4.725, 9.97], [1.204, 6.181, 10.817], [0.204, 8.68, 6.06], [4.243, 9.212, 17.244], [7.251, 10.212, 11.423], [2.897, 2.66, 12.723], [1.113, 7.566, 9.918], [4.457, 6.346, 7.129], [8.549, 0.704, 11.56], [4.02, 6.84, 11.032], [7.862, 9.688, 6.23], [9.864, 2.401, 5.973], [1.062, 4.757, 10.02], [4.021, 10.445, 8.169], [7.293, 3.114, 5.562], [2.915, 6.08, 5.036], [0.926, 3.177, 9.623], [3.371, 5.82, 8.192], [4.822, 3.277, 6.48], [7.117, 3.914, 8.59], [10.488, 10.091, 10.03], [1.555, 5.878, 5.926], [6.882, 6.05, 10.775], [3.652, 4.265, 8.609], [3.831, 10.454, 5.049], [1.917, 5.953, 7.507], [3.85, 1.557, 8.259], [6.113, 4.17, 6.008], [2.234, 1.601, 11.742], [6.716, 7.181, 9.611], [10.485, 6.144, 11.828], [5.704, 0.262, 11.495], [1.891, 1.73, 5.902], [5.171, 9.845, 7.188], [2.15, 2.324, 10.284], [8.015, 0.734, 6.718], [0.844, 2.901, 6.406], [9.315, 6.622, 12.809], [9.223, 9.119, 5.552], [2.683, 10.059, 7.334], [0.941, 3.118, 8.02], [0.079, 8.643, 9.256], [7.673, 8.34, 9.033], [2.395, 0.167, 5.847], [2.627, 6.244, 11.65], [9.695, 8.085, 13.387], [8.362, 2.306, 6.539], [3.108, 0.232, 11.771], [4.749, 7.971, 5.13], [0.517, 7.113, 5.668], [4.431, 6.442, 5.515], [9.169, 7.867, 9.408], [0.293, 8.938, 7.667], [10.106, 2.329, 10.129], [5.069, 9.499, 5.589], [2.142, 10.468, 18.675], [5.972, 2.131, 18.546], [8.84, 1.571, 16.079], [3.594, 9.079, 21.171], [4.711, 7.331, 21.46], [6.076, 0.328, 22.932], [1.782, 7.504, 18.362], [3.592, 5.585, 21.172], [4.709, 0.33, 21.457], [7.922, 8.188, 15.658], [5.154, 3.743, 19.46], [7.375, 9.074, 22.561], [3.594, 2.082, 21.17], [9.967, 7.368, 19.293], [8.844, 5.577, 21.172], [6.12, 2.074, 20.974], [8.519, 0.324, 22.983], [5.316, 2.776, 14.53], [0.118, 8.867, 14.975], [2.126, 9.078, 22.565], [0.754, 5.594, 18.64], [3.27, 3.832, 22.984], [4.77, 7.978, 14.782], [2.776, 2.321, 17.979], [8.519, 3.822, 22.982], [4.708, 3.833, 21.458], [8.524, 7.326, 22.989], [7.371, 2.073, 22.558], [6.578, 9.057, 14.504], [7.723, 1.835, 17.779], [0.149, 1.561, 17.125], [2.123, 2.08, 22.56], [0.608, 9.155, 18.829], [0.827, 3.83, 22.934], [8.845, 9.074, 21.171], [8.527, 7.58, 17.49], [1.179, 4.81, 16.642], [9.963, 7.326, 21.463], [9.959, 3.825, 21.458], [0.874, 9.069, 20.98], [7.374, 5.575, 22.561], [10.247, 8.762, 16.987], [5.844, 9.088, 18.869], [3.275, 7.332, 22.991], [0.972, 1.916, 18.896], [5.07, 0.383, 19.289], [7.61, 9.258, 18.268], [7.234, 0.516, 15.196], [6.122, 9.072, 20.976], [6.082, 7.326, 22.934], [3.042, 4.122, 16.858], [2.74, 5.017, 18.632], [6.077, 3.829, 22.932], [2.123, 5.581, 22.564], [10.164, 0.355, 19.399], [0.87, 2.074, 20.976], [9.514, 5.802, 17.233], [9.858, 4.58, 15.62], [6.121, 5.576, 20.976], [2.01, 8.452, 14.833], [0.872, 5.574, 20.978], [0.055, 3.758, 19.226], [10.344, 0.288, 14.955], [3.269, 0.332, 22.982], [8.843, 2.073, 21.168], [4.229, 6.239, 16.911], [0.832, 7.325, 22.939], [0.828, 0.33, 22.933], [6.901, 6.612, 18.19], [5.362, 5.532, 18.623], [5.473, 3.951, 17.139], [9.959, 0.324, 21.458], [4.999, 1.277, 16.945], [3.642, 4.905, 14.833], [4.714, 6.275, 15.143], [6.316, 5.724, 14.864], [9.416, 5.638, 14.094], [3.428, 7.646, 17.801], [8.084, 3.455, 15.709], [4.634, 7.408, 19.299], [3.37, 0.577, 17.503], [7.24, 9.18, 12.68], [5.572, 1.209, 15.28], [3.595, 3.285, 14.133], [3.498, 9.341, 15.199], [1.173, 1.498, 15.561], [2.521, 2.71, 15.403], [10.357, 2.74, 15.04], [2.513, 0.236, 15.946], [4.839, 10.343, 14.521], [4.325, 8.343, 11.624], [6.375, 4.074, 15.476]]}, "structure_after_r2SCAN": {"cell_angstrom": [10.5, 10.5, 28.0], "elements": "Si O O Si O O Si O O O O O O O O O O O Si Si O Si O O O O Si Si O O Si O O Si Si O Si O Si Si O O O O Si Si O O O O O O O Si Si O O O Si Si Si O O Si O O O Si O O O Si O Hf Hf O Hf O O O Hf O O Hf O O O O O O Hf Hf Hf O O O O Hf O Hf Hf O O Hf Hf O O Hf O Hf Hf O Hf O Hf O Hf O O O O O Hf O O Hf O O O Hf O O O O O O O O O O O Hf O Hf O O Al O O Ga O O Al O Al Al Al Al O O O O O Ga", "tags": "11011001011100100110111101100100010001010000011110010010001101101000101011122212211221222112121122221112122112222112111122112212112121122122111211111111111111111111", "positions_angstrom": [[4.263, 9.848, 11.165], [3.638, 6.782, 9.444], [6.627, 9.704, 5.153], [9.903, 0.821, 10.914], [7.822, 6.422, 11.928], [6.718, 4.893, 7.347], [4.509, 2.993, 8.06], [5.891, 2.909, 8.889], [7.6, 8.615, 7.444], [0.565, 0.955, 12.062], [5.28, 5.879, 11.336], [7.249, 9.556, 9.947], [5.556, 5.339, 5.009], [1.045, 4.351, 5.67], [4.15, 9.748, 9.571], [8.348, 3.036, 8.01], [1.243, 9.675, 5.284], [7.403, 4.696, 9.977], [1.105, 6.138, 10.83], [0.204, 8.68, 6.06], [3.506, 8.767, 17.21], [7.15, 10.059, 11.492], [2.656, 2.588, 12.597], [1.043, 7.509, 9.906], [4.457, 6.346, 7.129], [8.428, 0.585, 11.582], [3.951, 6.78, 11.026], [7.862, 9.688, 6.23], [9.864, 2.401, 5.973], [0.902, 4.68, 10.097], [4.021, 10.445, 8.169], [7.293, 3.114, 5.562], [2.915, 6.08, 5.036], [0.8, 3.112, 9.618], [3.371, 5.82, 8.192], [4.822, 3.277, 6.48], [7.117, 3.914, 8.59], [10.35, 10.031, 9.992], [1.555, 5.878, 5.926], [6.807, 6.012, 10.737], [3.652, 4.265, 8.609], [3.831, 10.454, 5.049], [1.917, 5.953, 7.507], [3.85, 1.557, 8.259], [6.113, 4.17, 6.008], [2.072, 1.467, 11.656], [6.638, 7.106, 9.538], [10.448, 6.266, 11.906], [5.613, 0.162, 11.578], [1.891, 1.73, 5.902], [5.171, 9.845, 7.188], [2.0, 2.176, 10.196], [8.015, 0.734, 6.718], [0.844, 2.901, 6.406], [9.168, 6.343, 12.861], [9.223, 9.119, 5.552], [2.683, 10.059, 7.334], [0.941, 3.118, 8.02], [0.01, 8.584, 9.236], [7.612, 8.286, 9.024], [2.395, 0.167, 5.847], [2.555, 6.179, 11.623], [9.465, 7.551, 13.929], [8.362, 2.306, 6.539], [2.978, 0.125, 11.716], [4.749, 7.971, 5.13], [0.517, 7.113, 5.668], [4.431, 6.442, 5.515], [9.109, 7.788, 9.36], [0.293, 8.938, 7.667], [9.97, 2.27, 10.127], [5.069, 9.499, 5.589], [1.33, 10.011, 18.603], [5.16, 1.717, 18.516], [8.164, 1.16, 16.045], [2.71, 8.642, 21.143], [3.827, 6.894, 21.432], [5.192, -0.109, 22.904], [1.014, 7.06, 18.412], [2.708, 5.148, 21.143], [3.825, -0.107, 21.429], [7.002, 7.704, 15.701], [4.242, 3.302, 19.425], [6.491, 8.636, 22.532], [2.71, 1.645, 21.141], [9.13, 6.91, 19.253], [7.96, 5.14, 21.144], [5.236, 1.637, 20.946], [7.635, -0.113, 22.954], [4.756, 2.305, 14.599], [-0.094, 8.544, 15.329], [1.242, 8.641, 22.536], [-0.039, 5.14, 18.555], [2.386, 3.395, 22.956], [4.24, 7.503, 14.684], [1.988, 1.846, 17.919], [7.635, 3.385, 22.953], [3.825, 3.396, 21.429], [7.64, 6.889, 22.96], [6.487, 1.636, 22.53], [6.03, 8.665, 14.371], [6.896, 1.356, 17.703], [-0.568, 1.162, 17.073], [1.239, 1.643, 22.532], [-0.18, 8.691, 18.872], [-0.057, 3.393, 22.905], [7.962, 8.636, 21.143], [7.715, 7.072, 17.464], [0.458, 4.237, 16.579], [9.079, 6.888, 21.435], [9.075, 3.388, 21.43], [-0.01, 8.632, 20.952], [6.49, 5.138, 22.532], [9.437, 8.404, 17.026], [4.912, 8.694, 18.861], [2.391, 6.895, 22.962], [0.171, 1.476, 18.868], [4.162, -0.003, 19.269], [6.704, 8.628, 18.334], [6.597, 0.066, 15.191], [5.238, 8.635, 20.948], [5.198, 6.889, 22.906], [2.332, 3.645, 16.848], [1.926, 4.602, 18.554], [5.193, 3.392, 22.904], [1.239, 5.144, 22.535], [9.36, -0.078, 19.363], [-0.014, 1.637, 20.948], [8.928, 5.485, 17.015], [9.226, 4.156, 15.457], [5.238, 5.138, 20.947], [1.7, 7.576, 15.686], [-0.012, 5.137, 20.95], [-0.766, 3.322, 19.171], [9.734, -0.153, 14.925], [2.386, -0.106, 22.954], [7.959, 1.636, 21.14], [3.636, 5.794, 16.92], [-0.052, 6.888, 22.911], [-0.056, -0.107, 22.905], [6.397, 5.752, 18.169], [4.681, 5.095, 18.654], [4.78, 3.442, 17.169], [9.076, -0.113, 21.43], [4.208, 0.786, 16.922], [3.031, 4.467, 14.909], [4.147, 5.823, 15.158], [5.726, 5.216, 14.874], [9.086, 4.989, 13.739], [2.541, 7.147, 17.522], [7.487, 3.053, 15.752], [3.876, 6.958, 19.217], [2.563, 0.126, 17.457], [7.105, 8.983, 12.708], [4.939, 0.731, 15.328], [3.094, 2.887, 14.178], [3.067, 8.773, 15.362], [0.476, 1.109, 15.458], [1.918, 2.194, 15.302], [9.684, 2.305, 14.939], [1.693, -0.347, 15.85], [4.224, 9.871, 14.544], [4.251, 8.279, 11.639], [5.759, 3.606, 15.57]]}, "run_times": ["melt and quench of 2 cells with the learned potential PET-MAD, 64 runs (164 atoms): 2,020 to 6,448 s each on 4 vCPUs (AMD EPYC, Intel Xeon).", "r²SCAN relaxation, 128 runs (164 atoms): 102 to 666 s each on 16 vCPUs (AMD EPYC, Intel Xeon).", "HSE06 single point, 4 runs (164 atoms): 408 to 1,128 s each on 16 vCPUs (AMD EPYC, Intel Xeon)."]}